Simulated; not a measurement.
{"formula": "BeBr2", "space_group": "Ibam", "property": "the formation energy and the cohesive energy", "method": {"name": "the RPA on formation and cohesion, starting from the crystal as relaxed in r²SCAN+rVV10", "program": "VASP 6.6.1", "as_run": ["VASP calculated the energy by the RPA, with exact exchange, on r²SCAN's orbitals, for the structure that r²SCAN+rVV10 relaxed, and moved no atom."], "by_quantity": ["formation energy, cohesive energy: RPA"], "in_general": "Exact exchange plus correlation in the random-phase approximation (RPA), on r²SCAN's orbitals, for the relaxed crystal, its elements and most free atoms, without vibrations. It takes metals and magnets. In our tests it missed 41 measured formation enthalpies by 0.05 eV per atom on average, and r²SCAN by 0.07. Twelve light insulators' cohesive energies were 0.1 to 0.4 eV per atom below the measurements in Goldzak et al. (2022). VASP gives the exchange and correlation energies. In a second check, our DFT code repeats them for the crystal and most elements, but no free atom. Our own scripts combine and extrapolate runs with several cutoffs, k-meshes, boxes and frozen cores.", "caveats": ["The error is judged from the changes with the k-mesh and from tests against a second program. The cohesive energy's error also has an allowance for the free atoms, which is largest, and partly a guess, for an open d shell. Both errors leave out the RPA's own error.", "The RPA's orbitals, r²SCAN's and not PBEsol's, were chosen here partly because they matched measured energies and volumes slightly better, in tests that may have included this crystal."]}, "notes": ["VASP calculated the energy by the RPA, with exact exchange, on r²SCAN's orbitals, for the structure that r²SCAN+rVV10 relaxed, and moved no atom.", "The error is judged from the changes with the k-mesh and from tests against a second program. The cohesive energy's error also has an allowance for the free atoms, which is largest, and partly a guess, for an open d shell. Both errors leave out the RPA's own error. Between two forms of one formula the elements cancel, which usually leaves an error of 0.01 to 0.025 eV per atom. The calculations went as far as 27 k-points for BeBr₂."], "values": {"formation_energy_by_the_RPA_in_eV_per_atom": -1.23, "cohesive_energy_by_the_RPA_in_eV_per_atom": 3.07}, "structure": {"cell": {"a": 5.492, "b": 10.362, "c": 5.52}, "sites": [["Be", "4a", 0, 0, 0.25], ["Br", "8j", 0.2185, 0.1162, 0]], "relaxed_in": "r²SCAN+rVV10", "starting_structure": "a measured one from the Crystallography Open Database"}, "notes_on_the_results": {"notes": ["Formation energy by the RPA: −1.23 ± 0.03 eV per atom, from hcp Be (space group P6_3/mmc) and solid Br₂ (space group Cmce), whose energies were found beforehand. Solid Be and Br are as r²SCAN+rVV10 relaxed them.", "r²SCAN+rVV10 itself gives a formation energy of −1.137 eV per atom.", "Cohesive energy by the RPA: 3.07 ± 0.05 eV per atom, from free atoms, without zero-point motion. For comparison, it gives 3.19 for hcp Be and 1.17 for solid Br₂, in eV per atom.", "r²SCAN+rVV10 itself gives a cohesive energy of 3.42 eV per atom. On the same structure as the RPA, exact exchange alone gives 2.3 eV per atom. All of these leave out spin–orbit coupling, which lowers a free atom of Br, whose shell is open. That alone would make a measured cohesive energy lower, by up to about 0.10 eV per atom."], "on_the_method": {"uncertainty_of_the_calculation": {"formation energy": "0.03 eV per atom", "cohesive energy": "0.05 eV per atom"}}}, "run_times": {"this_calculation": ["Choice of k-meshes: 1 s on 4 vCPUs (AMD EPYC).", "VASP, r²SCAN ground state, 4 runs (6 atoms): from 17 s (2×2×2 k-mesh) to 41 s (6×6×6 k-mesh) on 16 vCPUs, summing to 1.7 min.", "VASP, RPA@r²SCAN total energy with its ground state (6 atoms, 2×2×2 k-mesh, 640 eV cutoff, all bands, 427 eV response cutoff): 55 min on 32 vCPUs (Intel Xeon).", "VASP, RPA@r²SCAN total energy at reduced cutoffs with its ground state, 3 runs (6 atoms, 480 eV cutoff, bands to 220 eV, 150 eV response cutoff): from 2.6 min (2×2×2 k-mesh) to 7.0 min (3×3×3 k-mesh) on 16 vCPUs (AMD EPYC), summing to 16 min.", "Together these used 34 vCPU-hours."]}}